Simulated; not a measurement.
{"formula": "BiIrSe", "space_group": "P2_13", "property": "point defect", "of": {"defect": "P on Se's site"}, "method": {"name": "r²SCAN supercell at one k-point, searched from several starting structures in PBEsol, corrected for its size, and set against HSE06's band edges", "program": "VASP 6.6.1, with our DFT code for the band edges and the permittivity, and pydefect 0.10.1 for the correction", "known_error": "Twenty-four acceptors' levels were 0.26 eV from measured ones on average, and mostly too deep; formation energies were 0.5 eV off for Schottky and Frenkel pairs, nearly all in halides, and a like calculation of neutral oxygen vacancies was 0.8 eV off."}, "notes": ["Charges from +1 to −1 were calculated, in a supercell of 48 atoms whose images lie 11.0 Å apart. There, at one mean-value k-point, away from Γ, VASP relaxed six defect structures with PBEsol, and then, with r²SCAN, the best at each charge that the defect held. A relaxation stops, often at its first step in the second functional, once it is predicted to gain under 4 meV more in the first or 8 meV in the second, and that gain is counted. One that runs out of steps may have up to 50 meV left. The size correction (after Kumagai and Oba) uses a static permittivity of 27.", "This method can miss carriers that trap themselves on low-spin Co in its oxides, so it may miss one on Ir here, and a shallow level may in truth be deep.", "Only the nearest neighbours are listed, so longer bonds may be left out.", "The remaining notes are on the crystal's structure and ground state.", "Without spin–orbit coupling, the gap in r²SCAN of a compound of Pb, Bi or Po can be far wider than the real one, as it is in PbTe and Bi₂Te₃.", "With spin–orbit coupling a gap in r²SCAN is usually too narrow, so it needn't be nearer the real one than the gap without."], "caution": "Some of these results are doubtful; see the notes after them.", "values": {"host_band_gap_eV": 1.18, "stable_charges": [0, -1], "transition_levels": [{"charges": "0/-1", "above_valence_band_eV": 0.01, "below_conduction_band_eV": 1.17, "kind": "shallow acceptor"}], "formation_energy_with_fermi_level_at_valence_band_top_eV": {"0": 1.41, "-1": 1.41}, "formation_energy_with_fermi_level_in_mid_gap_eV": 0.83, "growth_for_these_energies": {"favours_the_defect": "most", "chemical_potentials_from_elements_at_0_K_eV": {"P": -1.39, "Se": -0.87}, "in_equilibrium_with": ["solid IrBi₂ from the Materials Project", "solid IrPSe from our own calculations"]}}, "structure": {"cell": {"a": 6.345}, "sites": [["Bi", "4a", 0.3703, 0.3703, 0.3703], ["Ir", "4a", 0.0132, 0.0132, 0.0132], ["Se", "4a", 0.6208, 0.6208, 0.6208]], "relaxed_in": "r²SCAN", "starting_structure": "a calculated one from the Materials Project"}, "ground_state": {"method": "r²SCAN", "program": "our DFT code", "energy_above_hull_meV_per_atom": 0, "magnetic_order": "none"}, "notes_on_the_results": {"notes": ["Aligned by the mean electrostatic potential, HSE06's valence-band top lies 0.25 eV below r²SCAN's, and its conduction-band bottom 0.14 eV above r²SCAN's, whose gap is 0.78 eV with the supercell's settings. These values leave out spin–orbit coupling, which narrows the ground state's gap by 0.16 eV. Unless it is said below, a deep level stays put while those edges move, so its depth changes by that edge's shift.", "The level (0/−1) is shallow: no deeper state of its hole was found by a search that began in PBEsol, and a hydrogen-like model with a calculated band mass of 0.4 free-electron masses binds it by under 0.01 eV.", "At a charge of −1, it has 3 Ir at 2.45 Å and 1 Bi at 2.67 Å, where Se had 3 Ir at 2.57 Å and 1 Bi at 2.75 Å.", "With the Fermi level at the valence-band top, the formation energy is 1.50 eV at a charge of +1. By these runs that charge is never stable, and in a larger cell the defect may not keep it."]}, "run_times": {"this_property": ["Our DFT code, HSE06 single point with band energies (12 atoms, 54 k-points, bands at 4 k-points): 85 s on 16 vCPUs (AMD EPYC).", "Our DFT code, HSE06 single point (12 atoms, 54 k-points): 32 s on 16 vCPUs (AMD EPYC).", "Our DFT code, r²SCAN single point with band energies (12 atoms, 5×5×5 k-mesh, bands at 4 k-points): 17 s on 4 vCPUs (AMD EPYC).", "Our DFT code, r²SCAN DFPT Γ-point phonons, permittivity and Born charges with their ground state (12 atoms, 5×5×5 k-mesh, further k-points of its own for the field's response): 78 s on 16 vCPUs (AMD EPYC).", "pydefect, finite-size charge corrections, 6 runs: 2 to 3 s each on 4 vCPUs (Intel Xeon), summing to 17 s.", "Its runs, timed or not, include those on the perfect crystal, and any on an element, but not those behind its hull of competing phases."]}}